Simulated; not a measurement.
{"fragment": "CH3C(CH2)(CH3)N", "formula": "C4H8N", "face": "Mo(110)", "about": "Part of a network of reactions for the thermal atomic layer deposition of Mo on itself. The slab was cut from the crystal at rev-vdW-DF2's lattice (a = 3.149 Å), and is 6.7 Å thick, with its lowest 50% of atoms held. In rev-vdW-DF2's tests of this slab with Cl, CO and an adatom, a finer k-mesh than the energies' moved an energy of adsorption by up to 0.03 eV (1.5%), a wider cell (where the site was the same) by 0.02 eV (0.8%), and more held layers by 0.02 eV (0.9%), where the percentages are of those energies' mean size. ", "method": "Plane-wave PAW DFT. rev-vdW-DF2 made the structures and vibrations, from starts that learned potentials proposed, and r²SCAN+rVV10, optB88-vdW and RPBE are single points on those structures. optB88-vdW is close kin to rev-vdW-DF2, so their agreement shows little, and RPBE has no dispersion, so it binds large fragments too weakly. A star marks what is adsorbed. Each fragment is alone in its cell on a clean face, where a film that grows is crowded and rough. Energies are electronic, with no zero-point energy unless they say so. The slab is Mo64, with its lowest 32 atoms held, in a cell of 1.12 nm² by 25 Å, with a dipole correction. Its k-mesh is 2×2 shifted for structures and 3×3 for energies, which are extrapolated from a Gaussian smearing of 0.2 eV. Each energy had a search for lower electronic states. rev-vdW-DF2's also tested for a magnet, and the other methods have spin only where it found one. Free molecules and solids were relaxed in rev-vdW-DF2 too, in cells and meshes of their own, and each method has one cutoff for them and the slab. Atoms count as bonded within 1.22 times the sum of their covalent radii plus 0.1 Å, and hollows of different stacking aren't told apart. Wavenumbers are with the slab held still, so by the reduced mass the stretch of a bond to one of its atoms is too low, by up to about half where that atom is much the lighter.", "search": "The learned potential PET-MAD relaxed 64 starts, which were made by docking it at random sites. It then tried 32 changes to the lowest. Another learned potential relaxed 96 more starts. DFT relaxed 5 of the proposed structures.", "known_errors": ["Against 9 binding energies of H, O and small molecules on Ru, Rh and Ir, derived from measurements, the mean absolute error was 0.33 eV (29% of the mean size) in rev-vdW-DF2, 0.49 (43%) in r²SCAN+rVV10, 0.33 (29%) in optB88-vdW and 0.29 (25%) in RPBE. In rev-vdW-DF2, all of them were too strong. RPBE's error is mostly that of NH₃ and two alkanes, which it binds too weakly or not at all. In rev-vdW-DF2, 7 differences between them of over 0.2 eV (0.61 on average) were 25% off, and 100% had the right sign. So rev-vdW-DF2 missed our pass mark (0.2 eV and 25%, with differences under 50% off and 85% right in sign). Trends between faces are barely tested. No measured case had a halogen, a precursor or a large ligand, or was on Mo or a compound.", "A random 75 early fragments were searched again, about three times as hard and from another seed. In rev-vdW-DF2 that found a state over 0.1 eV lower (3% of a mean formation energy) in 6 of them, by at most 0.8 eV. The larger ones among them had had about 50 to 65 starts on PET-MAD, where later ones have 112."], "first_starts_that_became_something_else_on_PET-MAD": {"cyclo[C(CH3)2CH2N]*": 6, "CH3C(CH3)NC* + 2 H*": 4, "cyclo[C(CH3)2CN]* + 2 H*": 3, "CH3C(CH3)NCH2*": 2}, "formation_energy_eV": {"reaction": "4 CH4(g) + NH3(g) → CH3C(CH2)(CH3)N* + 5.5 H2(g)", "rev-vdW-DF2": 1.12, "r²SCAN+rVV10": 1.37, "optB88-vdW": 1.1, "RPBE": 3.08, "range": "1.98 eV, 119% of their mean size (0.27 eV without RPBE)", "signs": "agree"}, "in_rev-vdW-DF2": {"bonded": "C to 2 Mo; H to 1 Mo; N to 3 Mo", "bonds_to_the_slab_Å": {"C1–Mo(s)": [2.3, 2.45], "H2–Mo(s)": [2.08], "N13–Mo(s)": [2.06, 2.07, 2.12]}, "own_bonds_Å": {"C1–C4": 1.56, "C4–C5": 1.53, "C4–C9": 1.53, "C4–N13": 1.49}, "bader_charge_e": -1.29, "bader_charges_e": {"C1": -0.41, "C4": 0.33, "C5": 0.01, "C9": 0.02, "N13": -1.21}, "work_function_eV": {"clean": 4.84, "with_it": 4.27}, "d_band_centre_of_the_bonded_atoms_when_clean_eV": -0.21, "largest_move_of_a_slab_atom_Å": 0.14, "wavenumbers_cm-1": "86 117 142 222 230 241 274 347 393 414 501 518 534 607 752 849 902 938 967 997 1069 1137 1158 1192 1336 1353 1359 1415 1417 1432 1438 2542 2910 2914 2935 2981 2984 3008 3014", "poses_and_their_eV_above_it_on_the_structures_mesh": [["C to 2 Mo; H to 1 Mo; N to 3 Mo", 0.0], ["C to 2 Mo; N to 3 Mo", 0.14], ["C to 3 Mo; C to 1 Mo; N to 3 Mo", 0.25], ["C to 3 Mo; H to 1 Mo; C to 1 Mo; N to 3 Mo", 0.27]], "structure_Å": "C1 0.00 0.00 1.97; H2 0.28 -1.10 2.09; H3 0.78 0.53 2.55; C4 -1.44 0.17 2.55; C5 -1.87 -1.01 3.43; H6 -1.77 -1.96 2.88; H7 -1.24 -1.05 4.33; H8 -2.92 -0.89 3.73; C9 -1.60 1.48 3.32; H10 -1.02 1.44 4.26; H11 -1.23 2.34 2.73; H12 -2.65 1.66 3.56; N13 -2.25 0.19 1.29; Mo(s) 0.28 -1.49 0.05; Mo(s) -0.74 1.07 0.07; Mo(s) -2.56 -1.45 0.06; Mo(s) -3.57 1.19 0.06"}, "run_times": ["a search for a fragment's poses with the learned potential PET-MAD (77 atoms): 171 s on 16 vCPUs (AMD EPYC).", "relaxations with a learned potential, and not DFT (77 atoms): 12 s on one shared H100.", "rev-vdW-DF2 relaxation of a slab, 6 runs (64 to 77 atoms): 29 to 140 s each on 16 vCPUs (AMD EPYC).", "rev-vdW-DF2 single point on a slab, with a search for lower electronic states, 3 runs (64 to 77 atoms): 20 to 309 s each on 16 vCPUs (AMD EPYC).", "r²SCAN+rVV10 single point on a slab, with a search for lower electronic states, 2 runs (64 to 77 atoms): 144 to 166 s each on 16 vCPUs (AMD EPYC).", "optB88-vdW single point on a slab, with a search for lower electronic states, 2 runs (64 to 77 atoms): 41 s each on 16 vCPUs (AMD EPYC).", "RPBE single point on a slab, with a search for lower electronic states, 2 runs (64 to 77 atoms): 45 to 50 s each on 16 vCPUs (AMD EPYC).", "rev-vdW-DF2 force constants of an adsorbate by finite differences in the DFT code, 3 runs (77 atoms): 386 to 545 s each on 16 vCPUs (AMD EPYC)."]}